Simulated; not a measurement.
{"formula": "Ag4InF7", "space_group": "P-1", "property": "elastic stiffness", "method": {"name": "r²SCAN, from the stresses under strains of about 1% with the atoms relaxed, at 0 K", "program": "dft", "known_error": "In our tests of r²SCAN on semiconductors and insulators without moments, the bulk modulus was typically 6% from the measured one (167 crystals), and the shear modulus 4%, mostly too high (57)."}, "notes": ["The constants are the independent ones, in Voigt's notation, with x along a and y in the plane of a and b.", "The first three moduli are a polycrystal's, as Hill's means of Reuss's and Voigt's bounds, and they give the sound speeds and the Debye temperature. The hydrostatic bulk modulus is a single crystal's, in the limit of zero pressure. The minimum conductivity is Cahill's estimate of what vibrations alone would carry in the same solid fully disordered, at high temperature, and isn't the crystal's.", "An elastically stable crystal can still have unstable vibrations.", "The remaining notes are on the crystal's structure and ground state.", "r²SCAN puts Cu's and Ag's filled d levels too high, so such a compound's gap is typically 1 to 2 eV too narrow, and can close."], "caution": "Some of these results are doubtful; see the notes after them.", "structure": {"cell": {"a": 4.141, "b": 5.452, "c": 8.52, "alpha": 90.06, "beta": 97.98, "gamma": 114.43}, "sites": [["Ag", "2i", 0.3044, 0.6512, 0.7035], ["Ag", "2i", 0.52, 0.1956, 0.6236], ["In", "1a", 0, 0, 0], ["F", "1d", 0.5, 0, 0], ["F", "2i", -0.0067, 0.8282, 0.2185], ["F", "2i", 0.2355, 0.3676, 0.1292], ["F", "2i", -0.125, 0.702, 0.5402]], "relaxed_in": "r²SCAN", "starting_structure": "a calculated one from the Alexandria database"}, "values": {"bulk_modulus_GPa": 45.7, "shear_modulus_GPa": 13.2, "young_modulus_GPa": 36.0, "poisson_ratio": 0.37, "elastically_stable": true, "elastic_constants_GPa": {"C11": 145, "C12": 34.8, "C13": 58.9, "C22": 46.7, "C23": 30.2, "C33": 83.2, "C44": 7.1, "C55": 25.6, "C66": 5.2, "C14": -0.8, "C15": 27.0, "C16": -1.1, "C24": -3.3, "C25": 9.2, "C26": -2.9, "C34": -5.0, "C35": 15.1, "C36": 0.0, "C45": -1.1, "C46": -2.1, "C56": 1.7}, "density_g_per_cm3": 6.52, "hydrostatic_bulk_modulus_GPa": 33.3, "bulk_modulus_bounds_GPa": [33.3, 58.1], "shear_modulus_bounds_GPa": [8.7, 17.7], "universal_anisotropy_index": 5.9, "bulk_over_shear_modulus": 3.47, "young_moduli_along_x_y_z_GPa": [86.8, 30.7, 50.5], "linear_compressibilities_along_x_y_z_per_TPa": [2.08, 21.5, 6.62], "longitudinal_sound_speed_km_per_s": 3.11, "transverse_sound_speed_km_per_s": 1.42, "mean_sound_speed_km_per_s": 1.6, "debye_temperature_K": 196, "minimum_lattice_thermal_conductivity_W_per_m_K": 0.56}, "ground_state": {"method": "r²SCAN", "program": "dft", "energy_above_hull_meV_per_atom": 48, "magnetic_order": "none"}, "notes_on_the_results": {"notes": ["The crystal is so anisotropic that its polycrystal's moduli are only a rough guide.", "The remaining notes are on the crystal's structure and ground state.", "The crystal's relaxation moved far from the starting structure."]}, "run_times": {"this_property": ["r²SCAN relaxation in a fixed cell for the elastic constants, 13 runs (12 atoms, 320 k-points): from 21 s (3 steps) to 39 s (5 steps) on 16 vCPUs (AMD EPYC), summing to 6.8 min.", "r²SCAN single point for the elastic constants (12 atoms, 320 k-points): 11 s on 16 vCPUs (AMD EPYC).", "Together these used 1.8 vCPU-hours."]}}